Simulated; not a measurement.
{"property": "migration barrier of a dopant or an impurity", "host": "HfZrO4", "host_structure": "ordered ferroelectric", "guest": "Ge", "defect": "interstitial Ge", "charge": 0, "unpaired_electrons": 0, "choice_of_charge": "A rough first look in r²SCAN tried the charges +4, +2 and 0. This one was taken as the lowest of those over part of the gap. It needn't be the stable one at a given Fermi level.", "definition": "The highest point of the lowest path that was found on which the guest can travel without end in at least one direction, counted from the defect's lowest form (a form is a relaxed local minimum), at a fixed charge and spin. As for diffusion in equilibrium, the path needn't pass through that form, though a guest that starts there has to get out of it first. The guest may take a host atom's site while that atom stays beside it (within 3.3 Å for the lowest form, unless the path has a lower one, and about 4.7 Å on the way, or 0.3 Å more in the larger cell). It leaves out the energy to form the defect, and any trapping at others.", "method": "Plane-wave PAW DFT in our DFT code, on the host's r²SCAN lattice, with the supercell fixed and all atoms free. Forms were relaxed from many starts and joined by climbing-image elastic bands, in r²SCAN at 420 eV, in 96 sites with one mean-value k-point. The search then went on from its low forms and hops in 240 sites with the Γ point. In all it took 262 relaxations and 238 bands in r²SCAN. r²SCAN's barrier is from single points on the deciding structures, at 520 eV with one mean-value k-point. HSE06's adds to each of those the change from r²SCAN to HSE06 in the 96-site cell, where both relaxed the forms and the bands. HSE06 had no search of its own. The barrier has no spin polarisation. Single points at 420 eV, with the searches' k-points, then tested the lowest form and the highest saddle against r²SCAN's triplet and, if that lay under 2.5 eV above, against a start with opposite spins. Warnings about magnetism can come from those. There is no zero-point, thermal, spin–orbit or added dispersion term.", "known_errors": "Against measured barriers of interstitials, r²SCAN missed 13 in covalent semiconductors, mostly silicon, by 0.11 eV on average (at worst 0.75 too low); 5 of H, Li and He in TiO₂, SnO₂ and In₂O₃ by 0.42 eV on average (at worst 1.15 too low); and 10 loosely measured ones, most in nitrides, by 0.43 eV on average (at worst 1.15 too low). HSE06 did about as well. None was of a halogen or in HfO₂, ZrO₂ or Al₂O₃, and a measured barrier can include trapping or be along a harder direction. The search can miss a lower form or path. A second one, with other random starts and twice the effort, moved 3 of 97 barriers by over 0.1 eV. VASP, on the same structures, came within 0.02 eV of 18 r²SCAN barriers of closed-shell defects in hosts with a gap, on average, and 0.11 at worst.", "migration_barrier_eV": {"r2SCAN": 1.39, "HSE06": 1.4}, "r2SCAN_barrier_is_for_travel": "along [0 0 1]", "directions": {"about": "These are r²SCAN's as relaxed, and those by extent count from form A. Directions and planes are in the conventional cell, and stand for their equivalents, which together may span more dimensions than one path does. All but the lowest had a lighter search, and so are upper bounds.", "r2SCAN_barriers_by_extent_of_travel_eV": {"along [0 0 1]": 1.38, "within the (0 1 0) plane": 1.52, "in all three dimensions": 1.96}}, "path": {"about": "Structures and energies here are r²SCAN's as relaxed, before the final single points, and energies count from form A. A letter stands for all of a form's copies by symmetry, and a hop may be taken either way. Up to five of the lowest forms are listed, with those on the path. Other atoms than those named may lie well off their sites.", "forms": {"A": {"r2SCAN_energy_eV": 0.0, "is": "Ge between the sites. Nearest to the guest are 2 O at 1.86 to 1.93 Å and 1 O at 2.23 Å."}, "B": {"r2SCAN_energy_eV": 0.26, "is": "Ge between the sites. Nearest to the guest are 2 O at 1.86 to 1.94 Å and 1 O at 2.24 Å."}, "C": {"r2SCAN_energy_eV": 0.28, "is": "Ge between the sites, with a displaced Hf atom 2.5 Å from it. Nearest to the guest are 2 O at 1.88 to 1.95 Å."}, "D": {"r2SCAN_energy_eV": 0.42, "is": "Ge between the sites. Nearest to the guest are 2 O at 1.90 to 1.98 Å and 1 O at 2.36 Å."}, "E": {"r2SCAN_energy_eV": 0.44, "is": "Ge between the sites. Nearest to the guest are 2 O at 1.87 to 1.94 Å."}, "F": {"r2SCAN_energy_eV": 0.52, "is": "Ge between the sites. Nearest to the guest are 2 O at 1.88 to 1.98 Å."}, "G": {"r2SCAN_energy_eV": 0.64, "is": "Ge between the sites. Nearest to the guest are 2 O at 1.91 Å and 1 O at 2.32 Å."}, "H": {"r2SCAN_energy_eV": 0.65, "is": "Ge between the sites. Nearest to the guest are 3 O at 1.95 to 2.16 Å and 1 Hf at 2.39 Å."}, "I": {"r2SCAN_energy_eV": 0.89, "is": "Ge between the sites. Nearest to the guest are 2 O at 1.88 to 1.92 Å."}, "J": {"r2SCAN_energy_eV": 1.09, "is": "Ge between the sites. Nearest to the guest are 2 O at 1.85 to 1.96 Å and 1 O at 2.18 Å."}}, "hops": [{"hop": 1, "between": ["H", "A"], "largest_moves": "Ge by 1.5 Å", "r2SCAN_energies_along_it_eV": [0.65, 0.7, 0.64, 0.5, 0.15, 0.0]}, {"hop": 2, "between": ["G", "H"], "largest_moves": "O by 0.8 Å and Ge by 0.5 Å", "r2SCAN_energies_along_it_eV": [0.64, 0.67, 0.73, 0.7, 0.65]}, {"hop": 3, "between": ["G", "J"], "largest_moves": "O by 1.5 Å, O by 1.2 Å and Ge by 1.1 Å", "r2SCAN_energies_along_it_eV": [0.64, 0.86, 1.0, 1.29, 1.38, 1.26, 1.09]}, {"hop": 4, "between": ["J", "I"], "largest_moves": "O by 0.9 Å", "r2SCAN_energies_along_it_eV": [1.09, 1.14, 1.06, 0.92, 0.89]}, {"hop": 5, "between": ["B", "I"], "largest_moves": "O by 0.6 Å, O by 0.6 Å and O by 0.6 Å", "r2SCAN_energies_along_it_eV": [0.26, 0.58, 0.59, 0.93, 0.89]}, {"hop": 6, "between": ["B", "F"], "largest_moves": "Ge by 2.7 Å and O by 1.0 Å", "r2SCAN_energies_along_it_eV": [0.26, 0.35, 0.62, 1.09, 1.38, 1.26, 1.18, 0.96, 0.59, 0.52], "is_the_highest": true}, {"hop": 7, "between": ["B", "F"], "largest_moves": "Ge by 0.8 Å", "r2SCAN_energies_along_it_eV": [0.26, 0.43, 0.68, 0.56, 0.52]}], "a_sequence_of_hops_that_repeats": [1, 2, 3, 4, 5, 6, 7, 5, 4, 3, 2, 1], "at_the_highest_saddle": "Nearest to the guest are 1 O at 1.81 Å.", "in_HSE06": "Its value is from another path than this one, which comes close in r²SCAN."}, "r2SCAN_as_relaxed_by_sites_in_the_supercell_eV": {"96": 1.41, "240": 1.38, "96, for the larger cell's form and saddle": 1.41}, "structures": {"about": "The cells are the host's r²SCAN ones. The atoms are those within 4.5 Å of the guest, in Å from it, as r²SCAN relaxed them. The saddle needn't lie beside the lowest form.", "space_group": "Pc (7)", "conventional_cell_ang": [[5.079, 0.0, 0.0], [0.0, 5.051, 0.0], [-0.016, 0.0, 5.266]], "supercell_ang": [[10.173, -10.103, -5.266], [-10.173, -10.103, 5.266], [-5.046, -10.103, -10.531]], "lowest_form": ["Ge 0.00 0.00 0.00", "O -1.28 0.90 1.01", "O -1.34 -1.08 -0.87", "O 1.11 -1.47 -1.25", "O -1.01 1.53 -1.84", "Zr -0.35 2.59 0.04", "Hf 2.55 -0.38 0.51", "Zr -0.16 -0.26 -2.66", "Zr -0.09 -2.75 0.15", "Zr -0.13 -0.45 2.72", "O -1.52 -1.70 1.67", "O 1.20 -2.01 1.64", "O 1.72 0.58 2.21", "O 2.49 1.46 -0.36", "Hf -2.93 -0.37 0.47", "O 1.69 0.66 -3.07", "O 1.03 3.29 1.46", "O -3.55 1.30 -0.52", "O -0.90 1.30 3.55", "O 1.05 3.62 -1.17", "O 3.66 -1.35 -0.98", "Hf 2.44 2.34 -2.21", "O -1.53 3.40 1.66", "O -0.92 -3.66 -1.66", "O 1.68 -3.78 -0.46", "O -1.46 -1.71 -3.56", "O -3.58 0.64 2.17", "O -1.56 3.84 -1.03", "Hf 2.39 -2.75 -2.24", "Hf -2.82 2.35 -2.25", "O -3.94 -1.38 -1.16", "O 1.10 -1.69 -3.86", "O 3.68 -1.76 1.70", "Hf -2.73 -2.78 -2.24", "Hf 2.33 2.32 3.06"], "highest_saddle": ["Ge 0.00 0.00 0.00", "O -1.63 -0.76 0.23", "Hf 0.12 -2.17 1.02", "O -0.51 -0.48 -2.34", "Hf 0.13 1.46 -1.98", "O 2.08 0.19 -1.34", "O 2.27 -0.78 1.38", "O -0.51 -0.79 2.62", "O -1.24 2.50 -0.75", "Zr 2.68 1.03 0.51", "Zr -2.65 1.06 0.56", "O -1.19 1.92 1.87", "O 1.37 2.59 -0.63", "O 1.42 -2.74 -0.47", "O 1.34 1.98 2.06", "O -1.12 -2.88 -0.73", "Zr -2.36 -1.56 -1.89", "Hf 0.07 3.37 0.85", "O -3.33 0.13 -1.26", "Hf 0.09 1.00 3.50", "Zr 2.68 -1.61 -2.06", "O -3.55 -0.43 1.67", "O -1.26 -3.25 2.09", "O 1.42 -3.17 2.21", "O 1.46 2.14 -3.28", "O -1.18 2.15 -3.44", "Zr -2.44 -1.66 3.18", "O 1.96 -0.64 -3.87", "O 1.93 0.07 4.00", "Hf 0.17 -4.08 -1.77", "Zr 2.67 -1.64 3.18"]}, "warnings_in_any_run_including_those_set_aside": {"cutoff_below_recommended": "The cutoff of 420 eV is below the recommended 500 eV.", "changed_orbitals": "An atom's p, d or f electrons moved to other orbitals or atoms between two SCF runs.", "neb_electronic_states": "The barrier may be based on energies from two different electronic states.", "neb_end_point": "The first end point is at least 0.445 eV higher than another geometry on the same side of the energy maximum, so the barrier from this end point is underestimated.", "lost_moment": "An atom or the cell lost its initial magnetic moment."}, "run_times": ["a first look at one charge, with several r²SCAN relaxations side by side, in our DFT code (97 atoms): 234 s on 16 vCPUs (AMD EPYC).", "a stretch of the search, which is many r²SCAN relaxations and elastic bands, in our DFT code, 11 runs (97 to 241 atoms): 1,044 to 6,941 s each on 16 vCPUs (AMD EPYC).", "r²SCAN single point, in our DFT code, 2 runs (97 atoms): 25 s each on 16 vCPUs (AMD EPYC).", "r²SCAN single point, at the higher cutoff and on the finer mesh, in our DFT code, 5 runs (241 atoms): 69 to 124 s each on 16 vCPUs (AMD EPYC).", "relaxations in r²SCAN and then in HSE06, in our DFT code (97 atoms): 140 s on 16 vCPUs (AMD EPYC).", "elastic bands in r²SCAN and then in HSE06, with their ends' relaxations, in our DFT code, 4 runs (97 atoms): 750 to 1,202 s each on 16 vCPUs (AMD EPYC).", "HSE06 single point, in our DFT code (97 atoms): 81 s on 16 vCPUs (AMD EPYC).", "r²SCAN single points that test a closed shell against spin-polarised states, in our DFT code (241 atoms): 450 s on 16 vCPUs (AMD EPYC).", "r²SCAN and HSE06 single points that test a closed shell against spin-polarised states, in our DFT code, 2 runs (97 atoms): 467 to 566 s each on 16 vCPUs (AMD EPYC)."]}